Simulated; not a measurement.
{"formula": "SrIrSn2", "space_group": "Cmcm", "property": "Mössbauer parameters", "of": {"nucleus": "119Sn"}, "method": {"name": "r²SCAN", "program": "dft", "known_error": "In our tests its isomer shifts missed 27 measured ones by 0.12 mm/s on average, and its splittings were typically a quarter off, and too large for tin(II)."}, "notes": ["The parameters are for atoms at rest. Velocities are for the γ ray of 23.87 keV. The splitting has the sign of eQVzz, for the excited level's tabulated quadrupole moment Q of −132 mb (Stone, IAEA, INDC(NDS)-0833, 2021).", "The isomer shift is against CaSnO₃ or SnO₂, from the density at the nucleus by a straight line that is fitted to the measured shifts of 27 sites. How well it ranks similar crystals hasn't been tested.", "Spin–orbit coupling is left out, which can move the gradients at and beside Ir and Sn. In our tests it moved some heavy elements' by next to nothing, and Bi's in Bi₂Se₃ by over half."], "structure": {"cell": {"a": 4.369, "b": 11.645, "c": 7.658}, "sites": [["Sr", "4c", 0, 0.0599, 0.25], ["Ir", "4c", 0, 0.7849, 0.25], ["Sn", "8f", 0, 0.344, 0.0501]], "relaxed_in": "r²SCAN", "starting_structure": "a calculated one from the Alexandria database"}, "values": {"sites": {"Sn": {"isomer_shift_mm_per_s": 1.84, "quadrupole_splitting_mm_per_s": -1.12, "Vzz_1e21_V_per_m2": 13.3, "asymmetry": 0.31, "Vzz_axis": "along b"}}}, "ground_state": {"method": "r²SCAN", "program": "dft", "energy_above_hull_meV_per_atom": 0, "magnetic_order": "none"}, "notes_on_the_results": {"notes": ["By Löwdin's projections, Sn's valence shell holds 1.35 s and 2.69 p electrons, of which the p orbital along the axis of Vzz holds 0.83 electrons, and the two across it 0.93 each on average. These counts move charge from anions to cations, so they compare only between sites with like neighbours, and to about 0.03 electron. In our tests an imbalance of under 0.2 electron followed the gradient poorly. In a few test crystals an s electron was worth about +3.6 mm/s of shift, and a p electron −0.4."]}, "run_times": {"this_property": ["r²SCAN single point with electric field gradients, 2 runs (8 atoms): 12 s (960 k-points) and 21 s (2,058 k-points) on 16 vCPUs (AMD EPYC).", "r²SCAN single point (8 atoms, 540 k-points): 29 s on 4 vCPUs (AMD EPYC).", "Together these used 11 vCPU-minutes."]}}